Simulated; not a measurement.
{"formula": "KTaP2O6(P2O7)", "space_group": "P2_12_12_1", "property": "point defect", "of": {"defect": "Ba on K's site"}, "method": {"name": "HSE06 supercell at one k-point, with the atoms held where r²SCAN left them after a search in PBEsol, and corrected for its size", "program": "VASP 6.6.1, with our DFT code for the band gap and the permittivities, and pydefect 0.10.1 for the correction"}, "notes": ["Charges from +1 to −1 were calculated, in a supercell of 152 atoms whose images lie 11.0 Å apart. There, at one mean-value k-point, away from Γ, VASP relaxed ten defect structures with PBEsol, and then, with r²SCAN, the best at each charge that the defect held. A relaxation stops, often at its first step in the second functional, once it is predicted to gain under 4 meV more in the first or 8 meV in the second, and that gain is counted. One that runs out of steps may have up to 50 meV left. The size correction (after Kumagai and Oba) uses a static permittivity of 6.5 to 8.0 by axis.", "Only the nearest neighbours are listed, so longer bonds may be left out.", "In such a compound of Ta, HSE06's gap may be too wide as well as too narrow, and the levels' depths err with it.", "The remaining notes are on the crystal's structure and ground state.", "In a wide-gap oxide of Ti, V, Nb, Ta, Mo or W, the gap in r²SCAN is typically 0 to 15% below the measured edge of absorption, by our tests.", "With spin–orbit coupling a gap in r²SCAN is usually too narrow, so it needn't be nearer the real one than the gap without."], "caution": "Some of these results are doubtful; see the notes after them.", "structure": {"cell": {"a": 7.072, "b": 8.453, "c": 17.972}, "sites": [["K", "4a", 0.2402, 0.2006, 0.024], ["Ta", "4a", 0.2273, 0.7812, 0.7906], ["P", "4a", 0.0587, 0.7868, 0.073], ["P", "4a", 0.0803, 0.3921, 0.5729], ["P", "4a", 0.0992, 0.8418, 0.3207], ["P", "4a", 0.0984, 0.4005, 0.8344], ["O", "4a", 0.0083, 0.2688, 0.5119], ["O", "4a", 0.0052, 0.8328, 0.8542], ["O", "4a", 0.042, 0.557, 0.5543], ["O", "4a", 0.0523, 0.8414, 0.4], ["O", "4a", 0.0683, 0.3005, 0.2317], ["O", "4a", 0.0833, 0.8321, 0.7022], ["O", "4a", 0.0989, 0.399, 0.9158], ["O", "4a", 0.1168, 0.2394, 0.3828], ["O", "4a", 0.1346, 0.563, 0.7976], ["O", "4a", 0.15, 0.9361, 0.0919], ["O", "4a", 0.185, 0.9974, 0.2905], ["O", "4a", 0.1978, 0.6384, 0.0787], ["O", "4a", 0.2436, 0.7075, 0.2961]], "relaxed_in": "r²SCAN", "starting_structure": "a calculated one from the Materials Project"}, "values": {"host_band_gap_eV": 5.43, "stable_charges": [1, 0], "further_charges_may_be_stable": true, "transition_levels": [{"charges": "+1/0", "above_valence_band_eV": null, "below_conduction_band_eV": null}]}, "ground_state": {"method": "r²SCAN", "program": "our DFT code", "energy_above_hull_meV_per_atom": 0, "magnetic_order": "none"}, "notes_on_the_results": {"notes": ["VASP then ran HSE06 on two of the defect's structures and on the perfect cell, with the atoms held. Those are the states that were stable in r²SCAN or might become so, and the hybrid hasn't tested any other charge. The valence-band top is the perfect cell's highest level, moved by r²SCAN's step from its k-point to the true top, and the gap of 5.4 eV is HSE06's by our DFT code. These values leave out spin–orbit coupling, which narrows the ground state's gap by 0.11 eV.", "As the Fermi level rises through the gap, the defect's charge goes from +1 to 0. (+1/0) isn't settled: at a charge of 0, the study in r²SCAN, with self-interaction taken out, traps its electron, and the hybrid binds it less than that study does, and by under 0.6 eV if at all, on a structure from that study. It isn't known whether the defect can turn negative.", "Counting from the valence-band top, the study from r²SCAN's energies, in the same gap, has (+1/0) at 4.09 eV. That study's energy at a charge of 0 isn't plain r²SCAN's, whose self-interaction tends to spread a carrier. The trapped electron's energy is taken from its orbital, as calculated in the same structure without that carrier.", "At a charge of +1, it has 7 O at 2.65 to 2.78 Å, where K had 7 O at 2.62 to 2.88 Å.", "With self-interaction taken out, the study in r²SCAN traps an electron 1.35 eV from the conduction-band bottom, at a charge of 0. Methods can differ by half an eV or more on such a carrier, even on one structure.", "At a charge of −1 the extra electrons spread widely from each of the search's usual starting structures that settled in PBEsol, whose conduction band lies too low. A DX centre isn't ruled out.", "These further numbers aren't settled. A state at a charge of 0 isn't counted, since a carrier is bound less than in r²SCAN with its self-interaction taken out. If it is counted, then by HSE06's own states, at +1 and 0, (+1/0) lies 0.59 eV below the conduction-band bottom.", "No starting structure put a second electron into the first one's distortion, so a state with two may lie lower than any here, which would deepen its level or add one.", "The remaining notes are on the crystal's structure and ground state.", "The ground state's band edges weren't searched for again with spin–orbit coupling, so its gap with that may be too wide."], "on_the_method": {"known_error": "Twenty donors' levels were 0.13 eV from measured ones on average, but the eight deeper than 0.1 eV were 0.3 off and the worst 1.2."}}, "run_times": {"this_property": ["Our DFT code, HSE06 single point with band energies (76 atoms, 9 k-points, bands at 1 k-point): 7.1 min on 32 vCPUs (AMD EPYC).", "Our DFT code, r²SCAN single point with band energies (76 atoms, 16 k-points, bands at 4 k-points): 94 s on 16 vCPUs (Intel Xeon).", "Our DFT code, r²SCAN DFPT Γ-point phonons, permittivity and Born charges with their ground state (76 atoms, 8 k-points, further k-points of its own for the field's response): 23 min on 16 vCPUs (Intel Xeon).", "pydefect, finite-size charge corrections, 17 runs: 2 to 6 s each on 4 vCPUs, summing to 46 s.", "Its runs, timed or not, include those on the perfect crystal, and the semilocal search for the defect's structures."]}}